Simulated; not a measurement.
{"formula": "Cu2NiSnS4", "space_group": "C2", "property": "band gap", "method": {"name": "HSE06, without phonons or spin–orbit coupling", "program": "dft", "known_error": "In our tests on 44 magnetic insulators of 3d metals, HSE06 missed the measured gap, mostly an edge of absorption, by 0.7 eV on average, and was usually too wide."}, "notes": ["Whether the gap is direct is judged in the zone of the magnetic cell, which is twice as large as the crystal's primitive cell and folds its bands.", "HSE06 can open a false gap in a magnetic chalcogenide, pnictide or intermetallic compound of V, Cr, Fe, Co or Ni that is really a metal, or make a real gap far too wide: in one of our tests three times the measured one.", "HSE06 with spin–orbit coupling isn't set up here for magnets.", "Spin–orbit coupling, which is left out, may change this gap.", "The remaining notes are on the crystal's structure and ground state.", "Without a U, r²SCAN can turn an insulating sulfide or selenide with moments into a metal, as r²SCAN did GaV₄S₈ in our tests, though most such metals had no gap in HSE06 either.", "r²SCAN can give a metal moments that are too large, or that the real one lacks, and can choose the wrong order."], "values": {"band_gap_eV": 0.99, "gap_type": "indirect", "least_direct_gap_eV": 1.14, "band_gap_with_spin_orbit_eV": null}, "measured": ["Measured on Cu2NiSnS4 (phase not stated): optical gap 1.35 eV (direct, Cu-rich and Ni-poor film, Tauc plot)."], "structure": {"cell": {"a": 11.862, "b": 5.249, "c": 5.423, "beta": 115.25}, "sites": [["Cu", "4c", 0.2463, 0, 0.2382], ["Ni", "2a", 0, 0.5341, 0], ["Sn", "2b", 0, 0.0143, 0.5], ["S", "4c", 0.1272, 0.2725, 0.8998], ["S", "4c", 0.1348, 0.7337, 0.3816]], "relaxed_in": "r²SCAN", "starting_structure": "a calculated one from the Alexandria database"}, "ground_state": {"method": "r²SCAN", "program": "dft", "energy_above_hull_meV_per_atom": 18, "band_gap_eV": 0.0, "band_gap_with_spin_orbit_eV": 0.0, "magnetic_order": "antiferromagnetic"}, "notes_on_the_results": {"notes": ["The structure was relaxed as a metal's, since r²SCAN leaves it no gap.", "The remaining notes are on the crystal's structure and ground state.", "The crystal's relaxation began in space group I-42m with 8 atoms in the primitive cell, and didn't keep that symmetry."]}, "run_times": {"this_property": ["HSE06 single point with band energies (16 atoms, 60 k-points, bands at 9 k-points, spin-polarised): 3.1 min on 16 vCPUs (Intel Xeon).", "HSE06 single point with band energies (16 atoms, 60 k-points, bands at 9 k-points, spin-polarised): 1.7 min on 32 vCPUs (Intel Xeon).", "PBEsol+U single point, 2 runs (16 atoms, 12 k-points, spin-polarised): 13 to 14 s each on 4 vCPUs (Intel Xeon).", "PBEsol+U search for the lowest filling of the orbitals (16 atoms, 12 k-points, spin-polarised, light settings): 73 s on 4 vCPUs (Intel Xeon).", "Together these used 1.8 vCPU-hours."]}}